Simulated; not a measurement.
{"formula": "CaIn2As2O7", "space_group": "R32", "property": "electronic permittivity and Born charges", "method": {"name": "HSE06 perturbation theory, with the ions held, on the structure from r²SCAN", "program": "dft", "known_error": "In our tests of HSE06 on 19 crystals without moments, the electronic permittivity was typically 2% from the measured one, and at worst 35% too low."}, "notes": ["The indices and the reflectance, at normal incidence, hold well below the gap and above the vibrations, and the polarisability is by Clausius and Mossotti's relation. A single permittivity is a mean over directions, and the single index and the reflectance follow from the mean electronic permittivity. The principal indices are listed lowest first, and the birefringence is their spread.", "Tensors have x along a and y in the plane of a and b, and a Born tensor is that of the atom at its site's listed position, with a row for each direction of the field. An element's sites are numbered in the structure's order.", "The remaining notes are on the crystal's structure and ground state.", "The gap in r²SCAN is typically 20 to 30% too narrow, by our tests."], "caution": "Some of these results are doubtful; see the notes after them.", "values": {"electronic_permittivity": 3.1, "refractive_index": 1.76, "principal_refractive_indices": [1.687, 1.795, 1.795], "birefringence": 0.108, "reflectance_below_the_gap": 0.076, "electronic_polarisability_Å3_per_formula_unit": 20.6, "electronic_permittivity_tensor": [[3.22, 0, 0], [0, 3.22, 0], [0, 0, 2.85]], "born_charges_e": [{"site": "Ca", "mean": 2.63, "tensor": [[2.5, 0, 0], [0, 2.5, 0], [0, 0, 2.89]]}, {"site": "In", "mean": 3.01, "tensor": [[3.09, 0.32, 0], [-0.32, 3.09, 0], [0, 0, 2.83]]}, {"site": "As", "mean": 2.33, "tensor": [[2.78, 0.43, 0], [-0.43, 2.78, 0], [0, 0, 1.44]]}, {"site": "O1", "mean": -1.88, "tensor": [[-1.37, 0, 0], [0, -1.37, 0], [0, 0, -2.9]]}, {"site": "O2", "mean": -1.91, "tensor": [[-1.54, 0.35, 0.55], [0.49, -2.76, -0.75], [0.46, -0.04, -1.42]]}]}, "structure": {"cell": {"a": 5.402, "c": 24.955}, "sites": [["Ca", "3a", 0, 0, 0], ["In", "6c", 0, 0, 0.4215], ["As", "6c", 0, 0, 0.2394], ["O", "3b", 0, 0, 0.5], ["O", "18f", -0.0022, 0.2864, 0.2748]], "relaxed_in": "r²SCAN", "starting_structure": "a guess, made by putting other elements into a known structure and scaling its cell"}, "ground_state": {"method": "r²SCAN", "program": "dft", "energy_above_hull_meV_per_atom": 154, "magnetic_order": "none"}, "notes_on_the_results": {"notes": ["The structure's stability wasn't tested in HSE06. In r²SCAN a vibration at Γ is imaginary, at 51i cm⁻¹."]}, "run_times": {"this_property": ["HSE06 single point (12 atoms, 16 k-points): 10 s on 16 vCPUs (AMD EPYC).", "HSE06 DFPT permittivity and Born charges with their ground state (12 atoms, 16 k-points, further k-points of its own for the field's response): 28 s on 16 vCPUs (AMD EPYC).", "Together these used 10 vCPU-minutes."]}}